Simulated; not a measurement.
{"formula": "Na2Cu2USe4", "space_group": "C2/m", "property": "magnetic ordering temperature, exchange couplings and magnons", "method": {"name": "r²SCAN fit to collinear orders' energies, with a classical Monte Carlo", "program": "The DFT code and UppASD 6.0.2", "known_error": "Our tests had too few crystals with such spins to give its error."}, "notes": ["The couplings are from the energies of collinear orders, with the relaxed crystal held. 14 runs were made, in cells of up to 36 atoms. The k-meshes have 24 to 60 points.", "The Curie–Weiss temperature is much rougher than an ordering temperature, and can have the wrong sign where couplings compete.", "With the same couplings, quantum spins S would have mean-field and Curie–Weiss temperatures (S + 1)/S times as large as these classical ones.", "The remaining notes are on the crystal's structure and ground state.", "A partly filled 5f shell has several states in r²SCAN, and a calculation can end in one that is up to 0.1 eV per atom above the lowest, with another gap and another ranking of the magnetic orders.", "The ground state's moments on uranium are the spins alone, without the orbital moments that spin–orbit coupling brings. The real moments on uranium, and their order, may be quite different, or they may vanish.", "r²SCAN puts the filled 5f levels of uranium too high and the empty ones too low, so the real gap may be much wider than r²SCAN's.", "r²SCAN can choose the wrong magnetic order, or give one to a crystal that really has none."], "caution": "Some of these results are doubtful; see the notes after them.", "structure": {"cell": {"a": 14.559, "b": 4.025, "c": 7.553, "beta": 113.47}, "sites": [["Na", "4i", 0.1326, 0, 0.5678], ["Cu", "4i", 0.3138, 0, 0.0059], ["U", "2a", 0, 0, 0], ["Se", "4i", 0.2106, 0, 0.2045], ["Se", "4i", 0.4845, 0, 0.2539]], "relaxed_in": "r²SCAN", "starting_structure": "a calculated one, made by putting other elements into a structure from the Materials Project or the Crystallography Open Database and relaxing it with the learned potential PET-OMat"}, "values": {"neel_temperature_K": null}, "ground_state": {"method": "r²SCAN", "program": "dft", "energy_above_hull_meV_per_atom": 3, "magnetic_order": "antiferromagnetic"}, "notes_on_the_results": {"notes": ["Because of the f moments of U, none of the figures below is given as a value.", "They are fitted to E = −Σ J e·e over pairs of unit vectors, so a positive J favours parallel spins. There are 4 couplings, out to 8.0 Å, which take in those of longer bonds. Of the couplings, 1 is too small to tell from none, and taken as none. The fit misses the energies by 0.19 meV per spin, where those energies span 19 meV per spin. The spins are U 2.0 μB, by the orders' net moments. Spin–orbit coupling is left out, and the functional describes the f moments of U badly, so what follows may be far from the truth.", "The chief couplings in meV, each with the first atom's number of such neighbours and how their spins lie: U–U +8.9 (2 at 4.02 Å, parallel), −0.6 (4 at 7.55 Å, opposed), −0.21 (2 at 7.55 Å, opposed).", "All of one atom's couplings add up to: U +20.7 meV. In such a sum each counts as positive where it favours this order. In the model, parallel spins lie 2.8 meV per spin above this order, with the structure held.", "In the model this order is stable against every small turn, so no spiral, canting or other order lies lower.", "In a classical Monte Carlo (UppASD) it orders at 34 K, against 80 K in mean field. In one direction its order has next to no stiffness, since its layers or chains are hardly coupled or since couplings cancel, and a lone layer or chain of such spins never quite orders. So the Monte Carlo's figure is only an estimate: the temperature at which the order spreads across the finite sample that was simulated, or across one of its layers. Whether and where the real crystal orders would depend on its anisotropy and on quantum fluctuations, which are left out. The Curie–Weiss temperature is +58 K for these classical spins.", "Magnons, by UppASD's linear spin-wave theory without anisotropy: their band is 39 meV wide, and long waves travel at 4.4 km/s in the fastest direction and 1.1 in the slowest."]}, "run_times": {"this_property": ["r²SCAN single point, 14 runs (spin-polarised): from 21 s (18 atoms, 54 k-points) to 2.6 min (36 atoms, 24 k-points) on 16 vCPUs (Intel Xeon), summing to 15 min.", "UppASD, classical Heisenberg Monte Carlo temperature scan with the model's ground state and spin waves (2 spins and 8 couplings per cell, supercells of some thousands of spins): 12 s on 16 vCPUs (Intel Xeon).", "Together these used 4.0 vCPU-hours."]}}